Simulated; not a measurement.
{"formula": "CdCo4O8", "space_group": "C2/m", "property": "magnetic ground state among collinear orders", "method": {"name": "r²SCAN+U (U = 2.3 eV on Co)", "program": "dft", "known_error": "On oxides and halides with a U in our tests, it told rightly whether a magnet has a net moment or is an antiferromagnet in 158 of 184, missed measured ordered moments by 0.3 μB on average, and gave an order to 10 of 11 that really have none. Its competing phases and elements may have used any of our builds. Put on one zero, their energies agreed within 0.13 meV per atom in nine of ten, but about one magnetic run in fifty ended in another state."}, "notes": ["The moments are spins alone, and a site's is that within a sphere whose radius is about 0.4 of its atom's shortest bond.", "A label such as Co3 counts that element's sites, in the structure's order.", "In our tests on oxides, the gap in r²SCAN with a U missed measured ones by 0.5 eV on average, and was about as often too wide as too narrow.", "With a U, an order of the d orbitals can distort a crystal far more than it really does."], "caution": "Some of these results are doubtful; see the notes after them.", "structure": {"cell": {"a": 9.708, "b": 5.611, "c": 6.225, "beta": 120.16}, "sites": [["Cd", "2a", 0, 0, 0], ["Co", "2c", 0, 0, 0.5], ["Co", "2d", 0, 0.5, 0.5], ["Co", "4f", 0.25, 0.25, 0.5], ["O", "4i", 0.2259, 0, 0.6739], ["O", "4i", 0.2718, 0, 0.3164], ["O", "8j", 0.028, 0.2473, 0.3177]], "relaxed_in": "r²SCAN+U (U = 2.3 eV on Co)", "starting_structure": "a calculated one from the Alexandria database"}, "values": {"magnetic_order": "antiferromagnetic", "kind_of_order_is_decided_in_this_method": true, "net_moment_μB_per_formula_unit": 0.0, "site_moments_μB": {"Co3": [1.01, -1.01]}, "list_of_orders": [{"order": "spins opposed in all of the Co3–Co3 pairs at 2.80 Å, all at 4.85 Å and none at 5.66 Å", "energy_meV_per_magnetic_atom": -17.2}, {"order": "the ground state's order (spins opposed in all of the Co3–Co3 pairs at 2.80 Å, all at 4.85 Å and all at 5.66 Å)", "energy_meV_per_magnetic_atom": -17.0}, {"order": "spins opposed in all of the Co3–Co3 pairs at 2.80 Å, none at 4.85 Å and all at 5.66 Å", "energy_meV_per_magnetic_atom": -8.4}, {"order": "spins opposed in all of the Co3–Co3 pairs at 2.80 Å, none at 4.85 Å and none at 5.66 Å", "energy_meV_per_magnetic_atom": -8.3}, {"order": "parallel spins", "energy_meV_per_magnetic_atom": 0}]}, "ground_state": {"method": "r²SCAN+U", "program": "dft", "energy_above_hull_meV_per_atom": 63}, "notes_on_the_results": {"notes": ["By their coarse meshes of k-points, the list's energies can be several meV off.", "The crystal's relaxation began in space group R-3m with 13 atoms in the primitive cell, and didn't keep that symmetry.", "Spins are opposed in all of the Co3–Co3 pairs at 2.81 Å. The spins form alternating (110) layers, 2.3 Å apart.", "This is the lowest state found from 15 collinear starts. The list's distances and energies, per magnetic atom, are from rougher runs with fewer k-points, on the structure relaxed from parallel spins. With the two compared states relaxed and with the full k-points, this state lies 17.7 meV per magnetic atom below parallel spins. The order that is lowest in the list has no final run to set against this one, so the pattern of the opposed spins is in doubt. The list leaves out further states, from −5.8 up. The atoms that count as magnetic here are half of the Co.", "The electrons with a U may settle in several states, and this is the lowest that a search found in this cell. The orbitals with a U have less symmetry than the starting structure, and the atoms were free to follow. A run that starts from free atoms' orbitals, with high parallel spins, ends instead in a metal with moments of 2.7 μB. That lies 335 meV per atom above the lowest state that a search of the orbitals finds, with both on a starting guess that a learned potential had relaxed and DFT hadn't."]}}